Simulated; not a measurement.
{"formula": "Mg8Zn2Sn", "space_group": "C2/m", "property": "plasma frequency and Fermi velocity", "method": {"name": "r²SCAN", "program": "The DFT code and BoltzTraP2 26.3.1", "known_error": "In our tests on 28 metals, its plasma frequencies missed the measured ones by 13% in the median and were mostly too high, most of all in the magnets Fe and FeSn, at 1.7 and 2.6 times the measured."}, "notes": ["BoltzTraP2 interpolated the bands from 5457 irreducible k-points. The sums over the Fermi surface are at 300 K, without spin–orbit coupling. The plasma frequency is Drude's, unscreened. All electrons are taken to have one mean free path λ, which isn't calculated. Correlations that make electrons heavier are left out."], "values": {"plasma_frequency_eV": 5.51, "rms_fermi_velocity_1e5_m_per_s": 8.51, "resistivity_times_mean_free_path_1e-16_ohm_m2": 14.5, "lowest_plasma_frequency_eV": 5.37, "highest_plasma_frequency_eV": 5.65, "resistivity_times_mean_free_path_along_best_axis_1e-16_ohm_m2": 14.0, "resistivity_times_mean_free_path_along_worst_axis_1e-16_ohm_m2": 15.1}, "structure": {"cell": {"a": 15.866, "b": 4.542, "c": 6.979, "beta": 113.72}, "sites": [["Mg", "4i", 0.1004, 0, 0.4681], ["Mg", "4i", 0.1767, 0, 0.9353], ["Mg", "4i", 0.3147, 0, 0.7251], ["Mg", "4i", 0.4709, 0, 0.251], ["Zn", "4i", 0.3128, 0, 0.3259], ["Sn", "2a", 0, 0, 0]], "relaxed_in": "r²SCAN", "starting_structure": "a calculated one from the Alexandria database"}, "ground_state": {"method": "r²SCAN", "program": "dft", "energy_above_hull_meV_per_atom": 55, "magnetic_order": "none"}, "notes_on_the_results": {"notes": ["The plasma frequency is 5.65 eV along a, 5.50 along b and 5.37 normal to the ab plane, with a root mean square of 5.51. On their own k-mesh, these sums have 0.34 states per eV and atom at the Fermi level.", "The resistivity times λ is 14.0 × 10⁻¹⁶ Ω m² at 11° from a, 14.4 along b and 15.1 at 11° from the normal to the ab plane, with a harmonic mean of 14.5."]}, "run_times": {"this_property": ["r²SCAN single point with band energies, 11 runs (11 atoms, 192 k-points): from 9 s (bands at 94 k-points) to 41 s (bands at 1,819 k-points) on 16 vCPUs, summing to 4.3 min.", "BoltzTraP2, band interpolation and Boltzmann transport, 4 runs (11 atoms, 9 bands): from 11 s (684 irreducible k-points) to 33 s (1,986 irreducible k-points) on 4 vCPUs (AMD EPYC), summing to 71 s.", "BoltzTraP2, band interpolation and Boltzmann transport (11 atoms, 9 bands, 5,457 irreducible k-points): 2.0 min on 32 vCPUs (AMD EPYC).", "Together these used 2.3 vCPU-hours."]}}